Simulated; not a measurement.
{"formula": "CaCrSi2O6", "space_group": "C2/c", "property": "magnetic ordering temperature, exchange couplings and magnons", "method": {"name": "r²SCAN+U (U = 1 eV on Cr) fit to collinear orders' energies, with a classical Monte Carlo", "program": "The DFT code and UppASD 6.0.2", "known_error": "On oxides and fluorides with a U it was mostly too low, and came within a quarter of the measured ordering temperature for 7 of 9 in our first test but only 1 of 11 in a second, where it gave 0.1 to 2 times the measured one, and it was far too high for a ferromagnetic iodide."}, "notes": ["The couplings are from the energies of collinear orders, with the relaxed crystal held. 14 runs were made, in cells of up to 40 atoms. The k-meshes have 24 to 45 points.", "The magnons are from linear spin-wave theory without anisotropy.", "The Curie–Weiss temperature is much rougher than an ordering temperature, and can have the wrong sign where couplings compete.", "A coupling's neighbours are the number of such pairs that an atom of its first site has, on average.", "With the same couplings, quantum spins S would have mean-field and Curie–Weiss temperatures (S + 1)/S times as large as these classical ones.", "With a U the couplings and magnons may still be too strong. Classical spins order too low, which can hide that in the temperature.", "The remaining notes are on the crystal's structure and ground state.", "In our tests on oxides, the gap in r²SCAN with a U missed measured ones by 0.5 eV on average, and was about as often too wide as too narrow.", "r²SCAN+U can choose the wrong magnetic order, or give one to a crystal that really has none."], "caution": "The crystal's structure or ground state is in some doubt; see the notes after the results.", "structure": {"cell": {"a": 9.955, "b": 9.253, "c": 5.216, "beta": 106.08}, "sites": [["Ca", "4e", 0, 0.1978, 0.25], ["Cr", "4e", 0, 0.5946, 0.25], ["Si", "8f", 0.2145, 0.0925, 0.7749], ["O", "8f", 0.1171, 0.4044, 0.137], ["O", "8f", 0.1386, 0.2408, 0.6736], ["O", "8f", 0.1548, 0.0217, 0.0164]], "relaxed_in": "r²SCAN+U (U = 1 eV on Cr)", "starting_structure": "a calculated one from the Materials Project"}, "values": {"neel_temperature_K": 23, "mean_field_temperature_K": 95, "curie_weiss_temperature_K": -92, "model_keeps_the_order": true, "magnon_bandwidth_meV": 12, "fastest_magnon_speed_km_per_s": 4.7, "slowest_magnon_speed_km_per_s": 1.5, "mean_spins_with_what_they_induce_μB": {"Cr": 4.0}, "chief_couplings": [{"pair": "Cr–Cr", "distance_Å": 3.14, "neighbours": 2, "spins": "opposed", "J_meV": -11.9}, {"pair": "Cr–Cr", "distance_Å": 5.22, "neighbours": 2, "spins": "parallel", "J_meV": -0.06}, {"pair": "Cr–Cr", "distance_Å": 5.72, "neighbours": 2, "spins": "parallel", "J_meV": 0.26}, {"pair": "Cr–Cr", "distance_Å": 6.8, "neighbours": 4, "spins": "opposed", "J_meV": -0.07}]}, "ground_state": {"method": "r²SCAN+U", "program": "dft", "energy_above_hull_meV_per_atom": 77, "magnetic_order": "antiferromagnetic"}, "notes_on_the_results": {"notes": ["They are fitted to E = −Σ J e·e over pairs of unit vectors, so a positive J favours parallel spins. There are 5 couplings, out to 6.9 Å, which take in those of longer bonds. Of the couplings, 1 is too small to tell from none, and taken as none. The fit misses the energies by 0.01 meV per spin, where those energies span 24 meV per spin.", "All of one atom's couplings add up to: Cr +24.5 meV. In such a sum each counts as positive where it favours this order. In the model, parallel spins lie 24 meV per spin above this order, with the structure held.", "In the model this order is stable against every small turn, so no spiral, canting or other order lies lower.", "The remaining notes are on the crystal's structure and ground state.", "The lowest calculated mixture of competing phases rests on the fitted energy of Cr, with which that metal's compounds are usually off by 0.1 eV for each of its atoms, and seldom by over 0.3. Alloys and other metal-rich compounds of Cr are left out in r²SCAN+U, and one of them might lower the mixture."]}, "run_times": {"this_property": ["r²SCAN+U single point, 12 runs (40 atoms, 24 k-points, spin-polarised): 10 to 20 s each on 16 vCPUs (AMD EPYC), summing to 2.9 min.", "r²SCAN+U single point, 2 runs (20 atoms, 45 k-points, spin-polarised): 20 to 29 s each on 4 vCPUs (AMD EPYC).", "UppASD, classical Heisenberg Monte Carlo temperature scan with the model's ground state and spin waves (4 spins and 20 couplings per cell, supercells of some thousands of spins): 26 s on 16 vCPUs (AMD EPYC).", "Together these used 57 vCPU-minutes."]}}